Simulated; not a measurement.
{"defect": "a vacancy of O", "place": "1.1 Å into the amorphous HfO₂ from interface 3, the second interface of SiO₂ with HfO₂", "stack": "HfO₂/SiO₂ on Si(001) (model 2)", "series": ["the O vacancy in a stack of HfO₂/SiO₂ on Si(001) (model 2), by its depth at interface 3, the second interface of SiO₂ with HfO₂"], "model": "The clean cell has 289 atoms and is 10.9 × 10.9 Å in the plane. It repeats 16 Å of Si, 6 Å of amorphous SiO₂, 11 Å of amorphous HfO₂ and 6 Å of amorphous SiO₂, with no vacuum. The cell is a periodic stack of 16 Å of Si(001), at its own r²SCAN lattice in the plane, and 11 Å of amorphous HfO₂, of about 9.3 g/cm³, with 6 Å of amorphous SiO₂ between them on each side. The channel's two faces have 24 Si–O and 4 Si–H bonds, and 2 Si–Si between their own atoms. The film has just enough oxygen to close every shell. The learned potentials NEP89 and PET-MAD melted the film and cooled it over about 160 ps, with restraints that kept the faces' chosen bonds, the layers and a small dipole, and kept it from crystallising. It was chosen from several such quenches for a clean gap and a weak field in the channel, in r²SCAN. r²SCAN made and undid 48 defects in it, to let it settle, and relaxed its atoms and its period. A real interface has many local structures, and this is only one model. The disorder of so small a cell leaves a built-in field of about 0.6 V/nm in the film, in HSE06, which shifts its levels with depth.", "method": "Plane-wave PAW DFT in our DFT code, with waves that fade out about a cutoff of 510 eV and end at 561, the one k-point (¼, ¼, ¼) and 0.01 eV of Gaussian smearing. The meta-GGA r²SCAN and the screened hybrid HSE06 each relaxed all the atoms, at a fixed lattice. The learned potential PET-MAD, which knows no charge, relaxed 78 starts near this site and proposed 14 forms. Rough neutral single points, and then the relaxed states' orbitals, suggested which charges could be stable with the Fermi level between about -1.6 and 2.7 eV on HSE06's scale below. No charge past ±4 was tried, nor past ±2 in a cell that differs from the clean one only by an O atom or an added H. r²SCAN relaxed the likeliest forms, and some that were built by rule, with the charge +2, +1 or 0. In each charge that it held, it also relaxed any new form among the lowest two that another learned potential found from those forms and 32 or more distortions. That search had two rounds, whose starts and forms are counted together, repeats included. The second had more and other distortions, and handed up to twice as many forms to r²SCAN. HSE06 relaxed the lowest of them and further starts, with the charge +2, +1 or 0. Each charge's lowest state was then solved again, in every functional, with a free spin and a search for lower electronic states. A charge counts only if it stays at the defect. Its periodic images are removed by this study's own solution of Komsa and Pasquarello's model, with a Gaussian charge and a fitted dipole between layers of calculated permittivity, lined up at the far atoms. As a check, HSE06 relaxed each state again in a cell of twice the area, without that search. A layer's band edges are calculated apart, in the same functional on a k-mesh, and lined up by the potential at its inner atoms. They are the bulk material's, and lack a thin layer's confinement, though a monolayer's are those of the lone sheet. A crystal's have r²SCAN's shift from spin–orbit coupling, which nothing else has, and a glass's lie in the tails of its bands. No energy has vibrations or temperature.", "known_errors": "Against 10 measured levels of dangling bonds at Si and SiC under SiO₂, HSE06 was 0.58 eV off on average (28% of the gap). That failed our check, as it did no better between like cases than predicting no change. On Si its +1/0 levels were on average 0.31 eV too low (28%), and its 0/−1 levels 0.13 eV too high (12%). On SiC those of a C adatom over a second-layer C, which may not be the measured centre, were 2.01 eV too high (62%). Against 46 measured levels of main-group defects in bulk crystals, placed in the middle of such stacks' channels, HSE06 gave a value for 43, and was 0.13 eV off on average (7% of the gap). That missed our marks, but beat predicting no change between like cases. Against 24 measured levels of transition metals placed likewise, HSE06 was 0.18 eV off on average (13% of the gap). That passed our check. Against 9 measured levels in insulators, which are less surely assigned, HSE06 gave a value for 7, and was 0.54 eV off on average (8% of the insulator's calculated gap), mostly too low. That missed our marks, but beat predicting no change between like cases. Against 36 measured valence offsets at insulators, HSE06 was 0.73 eV off on average (36% of their size), mostly too low. That missed our marks, but beat predicting no change between like cases. HSE06's isotropic hyperfine couplings were a median of 22% from 9 measured ones. That missed our marks, but beat predicting no change between like cases. This stack's HSE06 barrier for holes from Si into amorphous SiO₂, as a mean over its interfaces, is 0.63 eV (14%) under the median of 4 laboratories' measurements. This stack's HSE06 barrier for holes from amorphous HfO₂ into amorphous SiO₂, as a mean over its interfaces, is 0.32 eV (32%) under the median of 2 laboratories' measurements. This stack's HSE06 barrier for electrons from the valence edge of Si into amorphous SiO₂, as a mean over its interfaces, is 0.60 eV (14%) under the median of 2 laboratories' measurements. A 4×4 k-mesh moved r²SCAN's formation energies of seven defects by up to 0.03 eV (about 1%) in a stack on Si that is 12 Å wide, and a Si vacancy's by 0.18 eV (about 5%) in one of 11 Å. The search for forms had one round unless the method says two, and it can miss a lower one, above all in a glass. After one round, a harder search put some charge over 0.1 eV lower in r²SCAN in 18 of 70 random defects, by 0.55 eV on average (19% of those formation energies) and up to 1.3. After two, a third round did so in 8 of 50 others, by 0.47 eV on average (23% of those formation energies) and up to 1.0. A state with fewer than two unpaired electrons had our DFT code's light search for lower electronic states, and its standard one lowered none of 180 such states. In 139 defects, VASP's r²SCAN levels on the same structures differed by 0.02 eV on average (0.8% of the first layer's HSE06 gap).", "notes": ["In HSE06 these atoms have left their sites in the clean stack, by up to 2.2 Å: in charge +2, O163 and O264. The energies and levels of such a charge include that rearrangement.", "In a cell of twice the area, charge +2 relaxed to other bonds, which is part of its change there.", "No vacancy was annealed. An ionic glass can close up around an ionised one, so charge +2 may reach lower forms, which would raise its levels. In two bulk cells of amorphous IGZO, anneals gained 0.5 to 0.9 eV, though much of that may have been the glass's own ageing.", "The defect may have further levels in its own layer's wider gap, since a charge whose orbital lies in the bands of Si can't be kept on it here.", "At a level outside the gap of Si, one of the two charges would in time give its carrier to those bands. It stays at the defect here, since this thin cell's gap is wider or its own atoms hold it."], "conventions": "Edges, levels and orbitals count from each functional's own valence edge of Si, where that layer comes nearest to the defect. A formation energy has the Fermi level there, and exchanges atoms with O₂ molecules. Atoms keep their numbers in the clean stack. The near atoms' places count from the defect's centre, with z across the layers. Each is at its periodic image nearest that, so a bond may cross the cell's edge. An IAO charge is an atom's charge in our DFT code's intrinsic atomic orbitals. A distortion includes any shift of whole layers against each other, which so small a cell can exaggerate.", "the_site_in_the_clean_stack_in_HSE06": {"atoms": [{"atom": "O168", "bonds_angstrom": ["Si 1.634", "Hf 2.122", "Hf 2.123"], "bond_angles_degrees": [103.7, 124.9, 128.2], "iao_charge": -0.85}], "distances_between_its_neighbours_angstrom": [3.34, 3.34, 3.39]}, "band_edges_eV": {"HSE06": {"Si": {"valence": 0.0, "conduction": 1.13}, "amorphous HfO₂": {"valence": -2.83, "conduction": 2.73}, "amorphous SiO₂": {"valence": -3.58, "conduction": 3.89}}, "HISS": {"Si": {"valence": 0.0, "conduction": 1.41}, "amorphous HfO₂": {"valence": -3.22, "conduction": 3.14}, "amorphous SiO₂": {"valence": -4.09, "conduction": 4.45}}, "TASK": {"Si": {"valence": 0.0, "conduction": 1.0}, "amorphous HfO₂": {"valence": -2.59, "conduction": 2.73}, "amorphous SiO₂": {"valence": -3.35, "conduction": 5.15}}, "r²SCAN": {"Si": {"valence": 0.0, "conduction": 0.76}, "amorphous HfO₂": {"valence": -2.35, "conduction": 2.1}, "amorphous SiO₂": {"valence": -3.01, "conduction": 3.35}}, "G₀W₀ from HSE06, in the bulk crystal, on HSE06's scale, with no like correction to the defect's levels": {"known_error": "G₀W₀'s edges aren't shown to be better than the hybrids'. It has no vertex terms or vibrations, its gap of Si is 1.41 eV, or 26% over the 1.12 measured at room temperature, and a start from r²SCAN made seven crystals' gaps 6 to 15% narrower.", "Si": {"valence": -0.55, "conduction": 0.86}}}, "lowest held charges as the Fermi level rises through the gap of Si": {"HSE06": ["+2", "0"], "HISS": ["+2", "0"], "TASK": ["+2", "0"], "r²SCAN": ["+2", "0"]}, "charge_transition_levels": [{"charges": "+2/+1", "eV": {"HSE06": 1.72, "HISS": 1.8, "TASK": 1.96, "r²SCAN": 1.34}, "against Si": {"over the conduction edge": ["HSE06", "HISS", "TASK", "r²SCAN"]}, "in_HSE06": {"both_charges_can_be_the_lowest": false, "mass_weighted_distortion_angstrom_root_u": 18.5, "note": "The two charges differ in their bonds, so the distortion and any relaxation energy include that rebonding, which may have a barrier.", "from the edges of Si, eV": {"over_valence": 1.72, "under_conduction": -0.6}, "from the edges of amorphous HfO₂, eV": {"over_valence": 4.55, "under_conduction": 1.0}, "from the edges of amorphous SiO₂, eV": {"over_valence": 5.31, "under_conduction": 2.16}, "eV in a cell of twice the area": 1.8}}, {"charges": "+2/0", "eV": {"HSE06": 0.71, "HISS": 0.85, "TASK": 0.58, "r²SCAN": 0.38}, "against Si": {"in the gap": ["HSE06", "HISS", "TASK", "r²SCAN"]}, "in_HSE06": {"both_charges_can_be_the_lowest": true, "mass_weighted_distortion_angstrom_root_u": 28.0, "note": "The two charges differ in their bonds, so the distortion and any relaxation energy include that rebonding, which may have a barrier.", "from the edges of Si, eV": {"over_valence": 0.71, "under_conduction": 0.42}, "from the edges of amorphous HfO₂, eV": {"over_valence": 3.53, "under_conduction": 2.02}, "from the edges of amorphous SiO₂, eV": {"over_valence": 4.29, "under_conduction": 3.18}, "eV in a cell of twice the area": 0.74}}, {"charges": "+1/0", "eV": {"HSE06": -0.31, "HISS": -0.1, "TASK": -0.79, "r²SCAN": -0.57}, "against Si": {"under the valence edge": ["HSE06", "HISS", "TASK", "r²SCAN"]}, "in_HSE06": {"both_charges_can_be_the_lowest": false, "mass_weighted_distortion_angstrom_root_u": 18.2, "note": "The two charges differ in their bonds, so the distortion and any relaxation energy include that rebonding, which may have a barrier.", "from the edges of Si, eV": {"over_valence": -0.31, "under_conduction": 1.44}, "from the edges of amorphous HfO₂, eV": {"over_valence": 2.51, "under_conduction": 3.04}, "from the edges of amorphous SiO₂, eV": {"over_valence": 3.27, "under_conduction": 4.2}, "at the fixed atoms of charge +1": {"vertical_level_eV": 1.33, "relaxation_energy_eV": 1.65}, "eV in a cell of twice the area": -0.31}}], "U = E(q+1) + E(q−1) − 2E(q), in eV, by q": {"+1": {"HSE06": -2.04, "HISS": -1.9, "TASK": -2.75, "r²SCAN": -1.9}}, "charge_states": [{"charge": "+2", "formation_energy_eV": {"HSE06": 4.12, "HISS": 4.29, "r²SCAN": 4.89}, "in_HSE06": {"net_spin_moment_mu_B": 0, "atoms": [{"atom": "Si281", "bonds_angstrom": {"O189": 1.594, "O232": 1.6, "O264": 1.642, "O166": 1.752}, "bond_angles_degrees": [87.4, 108.6, 112.5, 113.0, 116.2, 116.3], "iao_charge": 1.82, "iao_charge_in_the_clean_stack": 1.81}, {"atom": "Hf252", "bonds_angstrom": {"O261": 1.963, "O177": 2.029, "O226": 2.087, "O285": 2.129, "O227": 2.141, "O248": 2.355}, "iao_charge": 1.62, "iao_charge_in_the_clean_stack": 1.65}, {"atom": "Hf134", "bonds_angstrom": {"O285": 2.002, "O129": 2.036, "O208": 2.038, "O227": 2.157, "O206": 2.244, "O166": 2.387}, "iao_charge": 1.63, "iao_charge_in_the_clean_stack": 1.64}, {"atom": "Hf148", "bonds_angstrom": {"O128": 1.952, "O230": 1.974, "O175": 2.033, "O143": 2.137, "O251": 2.272, "O219": 2.332}, "iao_charge": 1.59, "iao_charge_in_the_clean_stack": 1.58}, {"atom": "O278", "bonds_angstrom": {"Hf231": 1.908, "Hf190": 2.096}, "bond_angles_degrees": [109.4], "iao_charge": -0.73, "iao_charge_in_the_clean_stack": -0.74}, {"atom": "Hf150", "bonds_angstrom": {"O234": 2.005, "O224": 2.01, "O274": 2.013, "O154": 2.115, "O265": 2.154, "O289": 2.431}, "iao_charge": 1.59, "iao_charge_in_the_clean_stack": 1.61}, {"atom": "O207", "bonds_angstrom": {"Hf213": 2.041, "Hf267": 2.194, "Hf172": 2.232, "Hf158": 2.8}, "bond_angles_degrees": [77.0, 87.0, 89.8, 103.1, 151.9, 163.7], "iao_charge": -0.81, "iao_charge_in_the_clean_stack": -0.84}, {"atom": "O163", "bonds_angstrom": {"Si203": 1.6, "Hf194": 2.179, "Hf284": 2.549}, "bond_angles_degrees": [96.6, 119.9, 139.3], "iao_charge": -0.91, "iao_charge_in_the_clean_stack": -0.89}], "distances_across_the_defect_angstrom": {"Hf252–Hf134": 3.32, "Si281–Hf134": 3.9, "Si281–Hf252": 4.06}, "new_bonds_angstrom": {"Hf134–O166": 2.39, "Hf150–O289": 2.43, "O163–Hf194": 2.18, "O173–Hf231": 2.52, "Hf198–O204": 2.58, "Hf252–O285": 2.13, "O264–Si281": 1.64}, "broken_bonds_angstrom": {"Hf148–O278": 2.86, "Hf150–O207": 3.23, "O163–Hf198": 4.2, "Hf194–O264": 4.07, "Hf267–O285": 3.45}, "largest_move_of_a_host_atom_angstrom": {"within 5 Å": 2.25, "beyond": 0.68}, "included_correction_for_periodic_images_eV": -0.51, "near_atoms_angstrom": {"O285": [-0.11, 0.81, -1.47], "O166": [-0.85, -1.53, 0.57], "Hf252": [1.78, 0.99, -0.51], "Hf134": [-0.45, -1.14, -1.75], "Si281": [-0.83, -0.69, 2.1], "O227": [1.67, -0.96, -1.39], "O261": [1.93, 0.89, 1.44], "O189": [-1.34, 0.82, 2.09], "O248": [0.41, 2.8, 0.09], "O232": [0.63, -0.85, 2.75], "O129": [-2.29, -0.53, -2.38], "Si222": [1.83, 0.27, 2.93], "Hf279": [-0.19, 2.95, -1.84], "Si203": [-1.73, -2.81, 1.36], "O282": [-3.31, 1.27, 0.46], "Si130": [-2.51, 1.9, 1.7], "O226": [1.81, 2.46, -1.99], "O264": [-1.89, -1.81, 2.66], "O206": [-1.06, -3.29, -1.52], "O208": [-0.13, -1.46, -3.74], "O177": [3.76, 1.19, -0.93], "O163": [-3.05, -3.28, 0.58], "Hf267": [-2.69, 1.03, -3.75], "O207": [-4.29, 1.26, -2.27], "Hf158": [-4.08, -1.52, -2.54], "Hf213": [-5.06, 1.02, -0.4], "O289": [2.64, -1.26, -4.29], "Hf284": [-2.84, -4.43, -1.68], "Hf172": [-3.92, 3.46, -2.39], "O234": [4.82, -1.21, -2.93], "O224": [4.05, 1.66, -3.78], "Hf194": [-5.14, -2.71, 0.38], "O274": [-4.16, -0.29, -4.41], "Hf150": [4.74, -0.05, -4.57], "O143": [1.35, 3.47, -6.33], "O265": [3.81, 0.92, -6.25], "O219": [2.28, -4.8, -5.7], "O154": [4.72, -1.46, -6.14], "O251": [3.88, 4.02, -6.4], "O175": [0.37, -5.25, -7.3], "Hf148": [2.21, 4.87, -7.69], "O278": [2.29, -3.55, -9.15], "O128": [2.02, 4.01, -9.43], "O230": [3.91, -5.27, -8.37], "Hf231": [1.41, -2.33, -10.32], "Hf190": [4.22, -3.94, -9.86]}}, "change of HSE06's formation energy in a cell of twice the area, eV": -0.03, "higher_forms_without_the_electronic_search": {"r²SCAN": [{"eV_higher": 0.9, "net_spin_moment_mu_B": 0, "new_bonds_angstrom": {"Hf150–O289": 2.44, "Hf161–O186": 2.33, "Hf252–O285": 2.06, "O261–Si281": 1.75}, "broken_bonds_angstrom": {"Hf150–O207": 3.2, "Hf267–O285": 3.43}}, {"eV_higher": 1.28, "net_spin_moment_mu_B": 0, "new_bonds_angstrom": {"Hf134–O166": 2.47, "Hf150–O289": 2.43, "Hf161–O186": 2.36, "O204–Si281": 1.81, "Hf252–O285": 2.12}, "broken_bonds_angstrom": {"Hf150–O207": 3.28, "Hf267–O285": 3.48}}]}}, {"charge": "+1", "formation_energy_eV": {"HSE06": 5.84, "HISS": 6.1, "r²SCAN": 6.23}, "in_HSE06": {"net_spin_moment_mu_B": 1, "atoms": [{"atom": "Si281", "bonds_angstrom": {"O189": 1.606, "O232": 1.613, "O166": 1.666}, "bond_angles_degrees": [111.0, 114.3, 117.4], "iao_charge": 1.45, "iao_charge_in_the_clean_stack": 1.81}, {"atom": "Hf252", "bonds_angstrom": {"O261": 2.023, "O177": 2.043, "O226": 2.09, "O285": 2.161, "O227": 2.212, "O248": 2.374}, "iao_charge": 1.55, "iao_charge_in_the_clean_stack": 1.65}, {"atom": "Hf134", "bonds_angstrom": {"O208": 1.993, "O285": 2.035, "O129": 2.037, "O227": 2.145, "O206": 2.147, "O166": 2.59}, "iao_charge": 1.58, "iao_charge_in_the_clean_stack": 1.64}, {"atom": "Hf267", "bonds_angstrom": {"O156": 2.009, "O274": 2.039, "O212": 2.062, "O149": 2.105, "O129": 2.117, "O207": 2.288}, "iao_charge": 1.56, "iao_charge_in_the_clean_stack": 1.57}, {"atom": "O285", "bonds_angstrom": {"Hf134": 2.035, "Hf279": 2.115, "Hf252": 2.161}, "bond_angles_degrees": [91.1, 104.8, 163.8], "iao_charge": -0.77, "iao_charge_in_the_clean_stack": -0.79}], "distances_across_the_defect_angstrom": {"Si281–Hf252": 3.18, "Hf252–Hf134": 3.32, "Si281–Hf134": 3.32}, "new_bonds_angstrom": {"Hf134–O166": 2.59, "Hf252–O285": 2.16}, "broken_bonds_angstrom": {"Hf267–O285": 3.24}, "largest_move_of_a_host_atom_angstrom": {"within 5 Å": 0.87, "beyond": 0.3}, "hirshfeld_spins": {"Si281": 0.43, "Hf252": 0.14, "O166": 0.07}, "hyperfine_couplings_MHz": [{"atom": "Si281", "isotope": "Si-29", "isotropic": -623.9, "principal_values": [-710.4, -580.7, -580.6]}, {"atom": "O166", "isotope": "O-17", "isotropic": -103.6, "principal_values": [-121.1, -95.4, -94.2]}, {"atom": "O189", "isotope": "O-17", "isotropic": -39.9, "principal_values": [-60.4, -30.0, -29.3]}, {"atom": "Hf252", "isotope": "Hf-177", "isotropic": 27.6, "principal_values": [20.3, 21.2, 41.3]}], "localised_orbitals": [{"eV": -1.54, "spin": "up", "filling": 1.0, "share_on_the_near_atoms": 0.84, "largest_shares": {"Si281": 0.36, "Hf252": 0.07, "O285": 0.07, "O189": 0.07}}, {"eV": 1.19, "spin": "down", "filling": 0.0, "share_on_the_near_atoms": 0.93, "largest_shares": {"Si281": 0.36, "Hf252": 0.12, "O166": 0.07, "O285": 0.07}}], "included_correction_for_periodic_images_eV": -0.16, "near_atoms_angstrom": {"Si281": [-0.39, -0.35, 1.4], "O285": [-0.01, 0.86, -1.78], "O166": [-1.09, -1.64, 0.61], "Hf252": [1.73, 1.07, -0.51], "Hf134": [-0.37, -1.14, -1.83], "O227": [1.72, -0.96, -1.39], "O189": [-1.36, 0.82, 1.92], "O232": [0.68, -0.76, 2.53], "O261": [2.04, 1.11, 1.49], "O248": [0.23, 2.86, -0.05], "O129": [-2.25, -0.52, -2.28], "Si222": [1.84, 0.37, 2.92], "Si130": [-2.55, 1.88, 1.55], "Hf279": [-0.17, 2.96, -1.98], "O282": [-3.36, 1.23, 0.33], "O226": [1.86, 2.58, -1.95], "O206": [-0.85, -3.24, -1.76], "O212": [-2.11, 2.46, -2.37], "O177": [3.72, 1.24, -0.94], "O208": [-0.26, -1.42, -3.8], "Hf267": [-2.59, 0.99, -3.73], "O207": [-4.48, 0.8, -2.45], "O156": [-1.12, 0.86, -5.1], "O274": [-3.89, -0.31, -4.62], "O149": [-3.53, 2.74, -4.42]}}, "change of HSE06's formation energy in a cell of twice the area, eV": 0.05}, {"charge": "0", "formation_energy_eV": {"HSE06": 5.53, "HISS": 6.0, "r²SCAN": 5.66}, "in_HSE06": {"net_spin_moment_mu_B": 0, "atoms": [{"atom": "Si281", "bonds_angstrom": {"O189": 1.638, "O232": 1.651, "O166": 1.733, "Hf252": 2.938}, "bond_angles_degrees": [98.2, 105.5, 107.5, 112.3, 113.0, 118.4], "iao_charge": 1.18, "iao_charge_in_the_clean_stack": 1.81}, {"atom": "Hf252", "bonds_angstrom": {"O261": 2.021, "O177": 2.062, "O226": 2.12, "O227": 2.185, "O248": 2.235, "O285": 2.52, "Si281": 2.938}, "iao_charge": 1.48, "iao_charge_in_the_clean_stack": 1.65}, {"atom": "Hf134", "bonds_angstrom": {"O129": 2.052, "O206": 2.12, "O227": 2.124, "O285": 2.152, "O208": 2.199, "O166": 2.26}, "iao_charge": 1.5, "iao_charge_in_the_clean_stack": 1.64}, {"atom": "O149", "bonds_angstrom": {"Hf197": 2.03, "Hf172": 2.139, "Hf150": 2.709}, "bond_angles_degrees": [93.8, 98.5, 162.9], "iao_charge": -0.83, "iao_charge_in_the_clean_stack": -0.81}, {"atom": "Hf267", "bonds_angstrom": {"O212": 2.021, "O156": 2.047, "O129": 2.089, "O274": 2.09, "O285": 2.216, "O208": 2.409, "O207": 2.558}, "iao_charge": 1.55, "iao_charge_in_the_clean_stack": 1.57}], "distances_across_the_defect_angstrom": {"Si281–Hf134": 2.85, "Si281–Hf252": 2.94, "Hf252–Hf134": 3.24}, "new_bonds_angstrom": {"Hf134–O166": 2.26, "O149–Hf150": 2.71, "O208–Hf267": 2.41, "Hf252–Si281": 2.94, "Hf252–O285": 2.52}, "broken_bonds_angstrom": {"O149–Hf267": 2.89}, "largest_move_of_a_host_atom_angstrom": {"within 5 Å": 0.51, "beyond": 0.47}, "localised_orbitals": [{"eV": -1.57, "spin": "both", "filling": 1.0, "share_on_the_near_atoms": 0.92, "largest_shares": {"Si281": 0.37, "Hf252": 0.1, "Hf134": 0.08, "O189": 0.07}}], "included_correction_for_periodic_images_eV": 0.0, "near_atoms_angstrom": {"Si281": [-0.36, -0.36, 1.17], "Hf252": [1.6, 1.04, -0.5], "Hf134": [-0.43, -1.27, -1.53], "O166": [-1.07, -1.82, 0.57], "O285": [-0.27, 0.78, -2.17], "O227": [1.66, -0.94, -1.43], "O189": [-1.48, 0.64, 1.83], "O232": [0.64, -0.77, 2.42], "O261": [2.01, 1.14, 1.47], "O248": [0.19, 2.74, -0.18], "O129": [-2.39, -0.76, -1.89], "Si222": [1.78, 0.33, 2.86], "Si130": [-2.58, 1.79, 1.5], "Hf279": [-0.2, 2.95, -2.12], "O226": [1.78, 2.43, -2.09], "O282": [-3.45, 1.28, 0.24], "O206": [-0.91, -3.32, -1.73], "O177": [3.62, 1.19, -0.9], "O208": [-0.65, -1.33, -3.71], "Hf267": [-2.07, 0.6, -3.44], "O212": [-2.08, 2.46, -2.66], "O207": [-4.42, 1.04, -2.51], "O156": [-0.95, 0.84, -5.14], "O274": [-3.6, -0.53, -4.32], "Hf172": [-4.0, 3.28, -2.6], "O149": [-3.81, 2.59, -4.62], "Hf150": [5.46, 0.42, -4.44], "Hf197": [-2.91, 4.29, -5.27]}}, "change of HSE06's formation energy in a cell of twice the area, eV": 0.04, "higher_forms_without_the_electronic_search": {"r²SCAN": [{"eV_higher": 1.28, "net_spin_moment_mu_B": 0, "new_bonds_angstrom": {"Hf134–O166": 1.96, "O149–Hf150": 2.74, "O208–Hf267": 2.39, "Hf252–O285": 2.33}, "broken_bonds_angstrom": {"O149–Hf267": 2.86, "O166–Si281": 3.26}}]}}], "to_add_to_HSE06's_formation_energies_eV": {"with O from amorphous HfO₂ that is in equilibrium with the element Hf": -5.2, "with O from amorphous SiO₂ that is in equilibrium with the element Si": -4.29}, "agreement_of_the_functionals": {"formation_energies_of_one_sign": "3 of 3"}, "run_times": ["r²SCAN relaxation in our DFT code (289 atoms): 183 s on 16 vCPUs (AMD EPYC).", "search of the defect's forms with the learned potential PET-MAD, 2 runs (288 atoms): 576 to 622 s each on 16 vCPUs (AMD EPYC).", "r²SCAN single point with a search for lower states in our DFT code (289 atoms): 187 s on 32 vCPUs (AMD EPYC).", "r²SCAN rough single points on the proposed forms in our DFT code, 3 runs (288 atoms): 273 to 375 s each on 16 vCPUs (AMD EPYC 9755, Intel Xeon 6975P-C).", "r²SCAN relaxation in our DFT code, 15 runs (288 to 289 atoms): 15 to 30 s each on one H100.", "relaxations with a learned potential, and not DFT, 6 runs (288 atoms): 9 to 20 s each on one shared H100.", "r²SCAN single point with a search for lower states in our DFT code, 3 runs (288 atoms): 20 to 30 s each on one H100.", "HSE06 relaxation in our DFT code (289 atoms): 627 s on 32 vCPUs (AMD EPYC).", "HSE06 single point with a search for lower states in our DFT code (289 atoms): 73 s on one H200.", "HSE06 relaxation in our DFT code, 6 runs (288 to 577 atoms): 28 to 182 s each on one H100.", "HSE06 single point with a search for lower states in our DFT code, 4 runs (288 atoms): 76 to 268 s each on one H100.", "HISS single point with a search for lower states in our DFT code, 3 runs (288 atoms): 92 to 96 s each on one H100.", "HISS single point with a search for lower states in our DFT code (289 atoms): 122 s on one H200.", "TASK single point with a search for lower states in our DFT code, 3 runs (288 atoms): 20 to 21 s each on one H100.", "TASK single point with a search for lower states in our DFT code (289 atoms): 224 s on 32 vCPUs (AMD EPYC).", "HSE06 relaxation in our DFT code (578 atoms): 91 s on one H200."]}